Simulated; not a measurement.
{"formula": "Ag6TaVS8", "space_group": "P-4m2", "property": "large polarons", "method": {"name": "r²SCAN+rVV10, by Fröhlich's model and Feynman's solution of it, from the band masses, the Born charges and the vibrations at Γ, with the response to a field in r²SCAN", "program": "dft", "known_error": "In our tests on six simple semiconductors and halides, the electrons' coupling lay within 20% of the value that follows from measurements in five (listed by Devreese, arXiv:cond-mat/0004497) and was half of it in CuCl (whose measured phonon we took from memory), and holes, edges of d or f bands and compounds of Pb, Bi or Po weren't tested."}, "notes": ["Spin–orbit coupling is left out. Where an edge is made of the levels of Ta, other than s levels, it can change that carrier's mass severalfold, and the other values change with the mass.", "Masses are in electron masses, at the polar phonons' energy from each band edge, and α is the Fröhlich coupling. The model leaves out short-range forces, which can trap a carrier whatever its α.", "The remaining notes are on the crystal's structure and ground state.", "r²SCAN+rVV10 puts Cu's and Ag's filled d levels too high, so such a compound's gap is typically 0.6 to 1.1 eV too narrow, and can close."], "caution": "Some of these results are doubtful; see the notes after them.", "structure": {"cell": {"a": 8.437, "c": 5.973}, "sites": [["Ag", "1a", 0, 0, 0], ["Ag", "1b", 0.5, 0.5, 0], ["Ag", "4i", 0.2479, 0.2479, 0.5], ["Ta", "1c", 0.5, 0.5, 0.5], ["V", "1d", 0, 0, 0.5], ["S", "4j", 0.2159, 0, 0.2827], ["S", "4k", 0.2738, 0.5, 0.2752]], "relaxed_in": "r²SCAN+rVV10", "starting_structure": "a calculated one from the Open Quantum Materials Database"}, "values": {"electron_frohlich_coupling": null, "electron_polaron_binding_meV": null, "electron_polaron_mass_m_e": null, "hole_frohlich_coupling": 0.287, "hole_polaron_binding_meV": 10, "hole_polaron_mass_m_e": 0.81, "mean_longitudinal_polar_phonon_meV": 36}, "ground_state": {"method": "r²SCAN+rVV10", "program": "dft", "energy_above_hull_meV_per_atom": 46, "magnetic_order": "none"}, "notes_on_the_results": {"notes": ["ε∞ is 4.99 and ε₀ is 5.40, and 1/ε∞ − 1/ε₀, as a mean over directions, is 0.0154. The longitudinal polar modes that screen most lie between 18 and 50 meV.", "Electrons: the conductivity mass is 4.0, and α uses ⟨√m⟩² = 7.9. Summed over the polar modes, α is 0.86, and with a mean phonon of 36 meV the length √(ħ/2mω) is 3.7 Å. The polaron is bound by 31.4 meV, and its mass is 4.9. With the band's anisotropy, the coupling is taken to add to the polaron's mass as α = 1.14 would in a round band. By direction and band, the masses run from about 2.2 to 44 or more, so one mass stands for them only roughly. So heavy a carrier, with so short a length, may really be a small polaron, which this model doesn't describe. None of these numbers for the electrons counts as a value, since in r²SCAN+rVV10 another valley, or a flat stretch of the band, lies within 0.05 eV of their edge, and the model leaves that out.", "Holes: the conductivity mass is 0.77, and α uses ⟨√m⟩² = 0.85, over 3 bands. Summed over the polar modes, α is 0.29, and with a mean phonon of 36 meV the length √(ħ/2mω) is 11.2 Å. The polaron is bound by 10.3 meV, and its mass is 0.81. By direction and band, the masses run from about 0.53 to 3.3 or more, so one mass stands for them only roughly.", "The lowest vibration at Γ, at 12 cm⁻¹, is too near zero to tell whether the crystal would distort.", "With so narrow a calculated gap, ε∞ and a light band's mass can be far off, and the polarons' values with them."]}, "run_times": {"this_property": ["r²SCAN+rVV10 finite-difference Γ-point phonons with their ground state (16 atoms, 54 k-points): 1.9 min on 16 vCPUs (AMD EPYC).", "r²SCAN DFPT permittivity and Born charges with their ground state (16 atoms, 54 k-points, further k-points of its own for the field's response): 21 s on 16 vCPUs (AMD EPYC).", "r²SCAN+rVV10 single point with band energies, 2 runs (16 atoms, 24 k-points, bands at 49 k-points): 16 to 20 s each on 16 vCPUs.", "r²SCAN+rVV10 single point with band energies, 2 runs (16 atoms, 24 k-points, bands at 5 k-points): 14 s each on 4 vCPUs (AMD EPYC).", "Together these used 47 vCPU-minutes."]}}